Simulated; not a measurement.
{"formula": "Sc3Mg2Ni2", "space_group": "Cmmm", "property": "relaxed structure and formation energy", "method": {"name": "r²SCAN", "program": "dft", "known_error": "On alloys and other crystals with few anions or none in our tests, it missed measured formation enthalpies by 0.05 eV per atom and volumes by 1.5% on average. Its competing phases and elements may have used any of our builds. Put on one zero, their energies agreed within 0.13 meV per atom in nine of ten, but about one magnetic run in fifty ended in another state."}, "notes": ["A learned potential took the relaxation's first steps, and DFT finished it. No distortion of lower symmetry was looked for, except any that an order of spins or orbitals brings, so the crystal may be unstable against one.", "The hull is built from a list of measured and predicted phases of these elements, in the same method. Most of those were relaxed by a learned potential and then loosely by DFT, which in a few left the potential's cell as it was.", "In our tests the cohesive energies of 22 transition metals missed by 0.4 eV per atom on average, and a compound carries its elements' errors in proportion.", "The states at the Fermi level are averaged over about 0.1 eV.", "A label such as Sc1 counts that element's sites, in the structure's order.", "The formation energy is relative to hcp Sc (ferromagnetic in r²SCAN, unlike the real metal; the moments lower that metal by about 40 meV per Sc atom), hcp Mg and ferromagnetic fcc Ni.", "Our list of phases has no other structure of this formula, so none was compared.", "r²SCAN can give a metal moments that are too large, or that the real one lacks, and can choose the wrong order."], "caution": "Some of these results are doubtful; see the notes after them.", "structure": {"cell": {"a": 3.661, "b": 21.687, "c": 3.43}, "sites": [["Sc", "2a", 0, 0, 0], ["Sc", "4i", 0, 0.1801, 0], ["Mg", "4j", 0, 0.4115, 0.5], ["Ni", "4j", 0, 0.2838, 0.5]], "relaxed_in": "r²SCAN", "before_relaxation": {"source": "a calculated one from the Alexandria database", "space_group": "Cmmm", "cell": {"a": 3.743, "b": 21.53, "c": 3.411}, "sites": [["Sc", "2a", 0, 0, 0], ["Sc", "4i", 0, 0.1793, 0], ["Mg", "4j", 0, 0.4121, 0.5], ["Ni", "4j", 0, 0.2844, 0.5]]}}, "values": {"formation_energy_eV_per_atom": -0.25, "energy_above_hull_meV_per_atom": 44, "cohesive_energy_eV_per_atom": 3.79, "band_gap_eV": 0.0, "states_at_fermi_level_per_eV_per_atom": 0.62, "unenhanced_sommerfeld_coefficient_mJ_per_K2_per_mol_of_atoms": 1.45, "density_g_per_cm3": 3.67, "volume_Å3_per_atom": 19.45, "magnetic_order": "antiferromagnetic", "kind_of_order_is_decided_in_this_method": false, "net_moment_μB_per_formula_unit": 0.0, "dimensions_of_bonding": 3, "is_polar": false, "nearest_neighbours_Å": {"Ni–Ni": 2.35, "Sc–Ni": 2.63, "Mg–Ni": 2.77, "Sc–Mg": 3.16}, "neighbours": {"Sc1": "8 Mg at 3.16 Å and 4 Sc (2 at 3.43 and 2 at 3.66 Å)", "Sc2": "6 Ni (4 at 2.63 and 2 at 2.83 Å), 4 Mg at 3.20 Å and 2 Sc at 3.43 Å", "Mg": "1 Ni at 2.77 Å, 8 Sc (4 at 3.16 and 4 at 3.20 Å) and 2 Mg at 3.43 Å", "Ni": "2 Ni at 2.35 Å (103° apart), 6 Sc (4 at 2.63 and 2 at 2.83 Å) and 1 Mg at 2.77 Å"}, "lowest_mixture_of_other_formulas": [{"formula": "Sc9Mg5Ni4", "space_group": "P4/mmm", "share_of_atoms": 0.514, "formation_energy_eV_per_atom": -0.255, "structure_is_by_analogy": true}, {"formula": "Sc2Mg3Ni2", "space_group": "Cmmm", "share_of_atoms": 0.333, "formation_energy_eV_per_atom": -0.274, "structure_is_by_analogy": true}, {"formula": "ScNi", "space_group": "Pm-3m", "share_of_atoms": 0.152, "formation_energy_eV_per_atom": -0.466, "structure_is_from": "the Materials Project"}], "energy_above_that_mixture_meV_per_atom": 44}, "notes_on_the_results": {"notes": ["The magnetic order is undecided, since the lowest states are too close to rank with confidence."]}, "run_times": {"relaxation_and_ground_state": ["The learned potential PET-OMat, first guess at the structure, which DFT may not use (7 atoms): 10 s on 4 vCPUs (AMD EPYC).", "r²SCAN single point, 8 runs: from 8 s (7 atoms, 240 k-points, light settings) to 60 s (14 atoms, 120 k-points, spin-polarised, light settings) on 4 vCPUs (AMD EPYC), summing to 3.1 min.", "r²SCAN single point, 7 runs (spin-polarised): from 11 s (14 atoms, 120 k-points, light settings) to 39 s (28 atoms, 90 k-points, light settings) on 16 vCPUs (AMD EPYC), summing to 2.5 min.", "r²SCAN relaxation, 4 runs (spin-polarised): from 19 s (7 atoms, 288 k-points, 6 steps) to 28 s (14 atoms, 336 k-points, 5 steps) on 16 vCPUs (AMD EPYC), summing to 93 s.", "r²SCAN single point with band energies (14 atoms, 336 k-points, bands at 175 k-points, spin-polarised): 53 s on 16 vCPUs (AMD EPYC).", "Together these used 92 vCPU-minutes."]}}